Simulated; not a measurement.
{"formula": "MnSc3Hf3N8", "space_group": "R-3m", "property": "Bader charges", "method": {"name": "r²SCAN, with Bader's analysis of the density", "program": "our DFT code", "known_error": "In our tests on over 100 crystals, our DFT code's and VASP's mean charges of an element differed by 0.01 e in the median, and by about 0.3 e at most, in perchlorates, where our DFT code's match a calculation with all the electrons."}, "notes": ["Sites are numbered by element in the order of the structure's list, and are given only where an element's atoms differ by 0.05 e or more.", "A Bader charge is not an oxidation state: in a salt it's usually smaller, and in an alloy it also counts how the atoms share the space.", "Our own script averages the atoms' charges, and gives any maximum of the density on a bond between two like atoms of a non-metal or metalloid to those atoms.", "Electrons between the atoms, as in an electride, count as an atom's unless the density has a maximum there.", "The values leave out spin–orbit coupling.", "The remaining notes are on the crystal's structure and ground state.", "r²SCAN can give a metal moments that are too large, or that the real one lacks, and can choose the wrong order."], "caution": "The crystal's structure or ground state is in some doubt; see the notes after the results.", "structure": {"cell": {"a": 6.271, "c": 15.449}, "sites": [["Mn", "3a", 0, 0, 0], ["Sc", "9d", 0.5, 0, 0.5], ["Hf", "9e", 0.5, 0, 0], ["N", "6c", 0, 0, 0.2513], ["N", "18h", 0.1565, 0.8435, 0.0758]], "relaxed_in": "r²SCAN", "starting_structure": "a calculated one from the Alexandria database"}, "values": {"mean_charges_e": {"Mn": 1.59, "Sc": 1.87, "Hf": 2.31, "N": -1.76}, "charges_of_unlike_sites_e": {"N1": -1.91, "N2": -1.71}, "mean_basin_volumes_Å3": {"Mn": 7.6, "Sc": 8.8, "Hf": 10.5, "N": 13.7}}, "ground_state": {"method": "r²SCAN", "program": "our DFT code", "energy_above_hull_meV_per_atom": 49, "magnetic_order": "antiferromagnetic", "kind_of_order_is_decided_in_this_method": false}, "notes_on_the_results": {"notes": ["The remaining notes are on the crystal's structure and ground state.", "The magnetic order is undecided, since the lowest states are too close to rank with confidence."]}, "run_times": {"this_property": ["Our DFT code, r²SCAN single point with Bader charges (30 atoms, 256 k-points, spin-polarised): 70 s on 16 vCPUs (AMD EPYC)."]}}